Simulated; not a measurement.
{"formula": "WNi4Pd", "space_group": "F-43m", "property": "optical response and colour of a metal", "method": {"name": "r²SCAN", "program": "dft", "known_error": "In our tests on 21 metals, its reflectance near 633 nm missed the measured one by 4 percentage points in the median, but by 19 to 28 in copper, TiN and AuAl₂, and in an earlier test by 38 in VN."}, "notes": ["The spectrum is that of independent particles, without local fields or spin–orbit coupling. The free electrons' damping isn't calculated, but taken as 0.1 eV. The transitions between bands are smeared by 0.1 eV, and their lifetimes, which would smooth peaks and dips, are left out.", "A reflectance is a flat surface's at normal incidence, and the colour is that of its mirror reflection in daylight. They and ε are means over polarisations. The film is free-standing and has that mean ε, and the sunlight is AM1.5G. The sphere is far smaller than the wavelength, and a value for a range is a mean over photon energy. The dip is the lowest clear local minimum from 390 to 750 nm, and its place is only rough.", "These are the figures of the magnetic order that is given, and can change much with that order. The plasma energy and colour can be far off if the moments are false.", "The lowest plasmon is taken as the first energy at which ε₁ rises through zero with an ε₂ under 2, or under 5 if that zero is sharp. The strongest peak of energy loss can lie far higher. Over 8 eV ε₁ often grazes zero, so the plasmon can be many eV wide, and another zero could have counted. Its energy hasn't been tested against measurement."], "caution": "The crystal's structure or ground state is in some doubt; see the notes after the results.", "values": {"unscreened_plasma_energy_of_free_electrons_eV": 3.27, "lowest_plasmon_eV": 9.41, "interband_onset_eV": null, "reflectance_percent": {"450 nm": 60, "550 nm": 70, "633 nm": 63, "650 nm": 63}, "permittivity_at_633_nm": {"ε1": -0.55, "ε2": 37}, "dip_in_reflectance": {"wavelength_nm": 660, "reflectance_percent": 62}, "interband_ε2": {"0.5 eV": 99, "0.75 eV": 84, "1 eV": 78, "1.25 eV": 60, "1.5 eV": 47, "2 eV": 38, "3 eV": 19, "5 eV": 6.9}, "plasmonic_quality_−ε1/ε2_at_633_nm": 0.01, "colour_CIELAB": {"L*": 86, "a*": -7, "b*": 7, "C*": 10}, "sunlight_absorbed_by_an_opaque_piece_percent": 33, "daylight_through_a_10_nm_film_percent": 11, "absorption_of_a_small_sphere_in_water_um2_per_um3": {"400 to 700 nm": 11, "700 to 1350 nm": 2.9}, "mean_interband_ε2_from_800_to_2500_nm": 73}, "structure": {"cell": {"a": 6.563}, "sites": [["W", "4a", 0, 0, 0], ["Ni", "16e", 0.6251, 0.6251, 0.6251], ["Pd", "4c", 0.25, 0.25, 0.25]], "relaxed_in": "r²SCAN", "starting_structure": "a calculated one from the Alexandria database"}, "ground_state": {"method": "r²SCAN", "program": "dft", "energy_above_hull_meV_per_atom": 35, "magnetic_order": "ferromagnetic", "kind_of_order_is_decided_in_this_method": false}, "notes_on_the_results": {"notes": ["The mean ε₁ first rises through zero at 0.28 eV, but with an ε₂ of 115 that is too damped to count as a plasmon. The lowest zero that is sharp, or has little loss, is the plasmon at 9.41 eV.", "Up to 8 eV, the mean ε₂ of the transitions between bands has a local peak of 100 at 0.6 eV. It is already over 1 at 0.3 eV, the lowest energy that is looked at, so no onset is given. A clear window, in which it stays under 1 just above the plasmon, is looked for only where the plasmon lies under 5 eV.", "Between 0.5 and 5 eV, a small sphere of it in water absorbs with its most prominent peak at 3.60 eV, where its cross-section for each volume is 24 μm² per μm³ and ε is −4.9 + 16i. By 5 eV that cross-section has risen further, to 66. The sphere's plasmon needs ε₁ near −3.5 and a small ε₂.", "The remaining notes are on the crystal's structure and ground state.", "The magnetic order is undecided, since the lowest states are too close to rank with confidence. DFT often gives a metal weak moments that the real one lacks, so this one's may not be real."]}, "run_times": {"this_property": ["r²SCAN single point with independent-particle optics (6 atoms, 11×11×11 k-mesh, 107 bands, k·p interpolation between the k-points, spin-polarised): 86 s on 4 vCPUs (AMD EPYC)."]}}